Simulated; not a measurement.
{"formula": "C6H16N4O6", "space_group": "P2_1/c", "property": "relaxed structure and formation energy", "method": {"name": "r²SCAN+rVV10", "program": "dft", "known_error": "On molecular and organic crystals with hydrogen in our tests, none with a Hubbard U, it put 14 formation energies 0.1 eV per atom below their measured enthalpies, and made volumes 5% too small, on average. Its competing phases and elements may have used any of our builds. Put on one zero, their energies agreed within 0.13 meV per atom in nine of ten, but about one magnetic run in fifty ended in another state."}, "notes": ["The hull is built from a list of measured and predicted phases of these elements, in the same method. Most of those were relaxed by a learned potential and then loosely by DFT, which in a few left the potential's cell as it was.", "The formation energy leaves out zero-point energy, which matters with so much hydrogen, and in our tests those of compounds rich in N–H bonds lay 0.06 to 0.19 eV per atom below their measured enthalpies.", "The cohesive energy is relative to free atoms, and not to free molecules.", "An organic compound can lie far above the hull and still keep, since its bonds change only over high barriers.", "The groups are judged by their atoms' distances, and leave out bonds to metals.", "A label such as C1 counts that element's sites, in the structure's order.", "The formation energy is relative to graphite, H₂ molecules, O₂ molecules and N₂ molecules.", "Our list of phases has no other structure of this formula, so none was compared.", "In a crystal of molecules, the gap in r²SCAN+rVV10 was typically 35 to 45% narrower than by G₀W₀ in our tests."], "structure": {"cell": {"a": 6.938, "b": 9.831, "c": 8.209, "beta": 117.59}, "sites": [["C", "4e", 0.145, 0.1177, 0.0353], ["C", "4e", 0.219, 0.5115, 0.6486], ["C", "4e", 0.3307, 0.1853, 0.018], ["H", "4e", 0.0311, 0.0224, 0.7807], ["H", "4e", 0.0889, 0.6742, 0.7236], ["H", "4e", 0.071, 0.188, 0.0932], ["H", "4e", 0.2924, 0.5823, 0.591], ["H", "4e", 0.2723, 0.2271, 0.4269], ["H", "4e", 0.3367, 0.4881, 0.7901], ["H", "4e", 0.4088, 0.1143, 0.9648], ["H", "4e", 0.45, 0.2228, 0.1518], ["O", "4e", 0.1373, 0.6349, 0.2336], ["O", "4e", 0.2358, 0.0333, 0.618], ["O", "4e", 0.2614, 0.674, 0.0386], ["N", "4e", 0.0328, 0.5837, 0.6528], ["N", "4e", 0.2119, 0.5911, 0.1279]], "relaxed_in": "r²SCAN+rVV10", "before_relaxation": {"source": "a measured one from the Crystallography Open Database", "space_group": "P2_1/c", "cell": {"a": 7.036, "b": 10.028, "c": 8.311, "beta": 116.15}, "sites": [["C", "4e", 0.1469, 0.114, 0.0423], ["C", "4e", 0.2115, 0.5175, 0.6427], ["C", "4e", 0.3329, 0.1819, 0.0306], ["H", "4e", 0.0282, 0.0397, 0.7956], ["H", "4e", 0.0683, 0.6671, 0.7001], ["H", "4e", 0.0915, 0.173, 0.1057], ["H", "4e", 0.2778, 0.5736, 0.5869], ["H", "4e", 0.2854, 0.2379, 0.4611], ["H", "4e", 0.3146, 0.5007, 0.7653], ["H", "4e", 0.393, 0.123, 0.9743], ["H", "4e", 0.4381, 0.2036, 0.149], ["O", "4e", 0.1271, 0.6376, 0.2285], ["O", "4e", 0.2371, 0.0306, 0.6304], ["O", "4e", 0.2438, 0.6675, 0.0291], ["N", "4e", 0.025, 0.5887, 0.643], ["N", "4e", 0.2035, 0.591, 0.1272]]}}, "values": {"formation_energy_eV_per_atom": -0.329, "energy_above_hull_meV_per_atom": 377, "cohesive_energy_eV_per_atom": 4.08, "band_gap_eV": 4.13, "gap_is_direct": true, "least_direct_gap_eV": 4.13, "density_g_per_cm3": 1.61, "volume_Å3_per_atom": 7.75, "magnetic_order": "none", "covalent_groups_of_non_metals_per_formula_unit": {"C6H16N2": 1, "NO3": 2}, "dimensions_of_bonding": 0, "is_polar": false, "nearest_neighbours_Å": {"H–N": 1.04, "C–H": 1.09, "O–N": 1.24}, "neighbours": {"C1": "1 H at 1.09 Å, 1 N at 1.50 Å and 2 C at 1.51 and 1.52 Å", "C2": "2 H at 1.09 Å (109° apart), 1 N at 1.49 Å and 1 C at 1.52 Å (N–C–C 111°)", "C3": "3 H at 1.09 Å and 1 C at 1.51 Å", "H1 and H2": "1 N at 1.04 Å, facing 1 O at 1.83 to 1.90 Å (N–H···O 152 to 156°)", "H3, H4, H5, H6, H7 and H8": "1 C at 1.09 Å", "O1, O2 and O3": "1 N at 1.24 to 1.27 Å", "N1": "2 H at 1.04 Å (110° apart) and 2 C at 1.49 and 1.50 Å (C–N–C 113°)", "N2": "3 O (1 at 1.24, 1 at 1.25 and 1 at 1.27 Å)"}, "lowest_mixture_of_other_formulas": [{"formula": "(NH4)2CO3·H2O", "space_group": "Pnma", "share_of_atoms": 0.531, "formation_energy_eV_per_atom": -0.855, "structure_is_from": "OQMD"}, {"formula": "NH4CH2O2N", "space_group": "Ibam", "share_of_atoms": 0.344, "formation_energy_eV_per_atom": -0.731, "structure_is_from": "the Materials Project"}, {"formula": "C", "share_of_atoms": 0.125}], "energy_above_that_mixture_meV_per_atom": 377}, "measured": ["The calculation began from the structure of COD 2239620 (doi:10.1107/S1600536814012100).", "Measured: volume 8.22 Å³/atom (150 K, diffraction)."], "notes_on_the_results": {"notes": ["DFT reaches this structure both by itself and after a learned potential has taken the relaxation's first steps. No distortion of lower symmetry was looked for, except any that an order of spins or orbitals brings, so the crystal may be unstable against one.", "Its volume ends 6% smaller than in the measured structure from which it began. The calculation leaves out thermal and zero-point expansion.", "The strongest bonds, judged by their lengths, form separate C₆H₁₆N₂ and NO₃ groups, and the shortest contact between those is H–O at 1.83 Å. Between atoms other than H it is O–N at 2.81 Å.", "No moments survive from a start with parallel spins.", "The band gap is direct, at a point near k = (0.5, 0.29, 0). The valence bands are as high at a point near k = (0, 0.19, 0), to within 0.01 eV. Here k is in the reciprocal axes of the conventional cell."]}, "run_times": {"relaxation_and_ground_state": ["The learned potential PET-MAD, first guess at the structure, which DFT may not use (64 atoms): 37 s on 4 vCPUs (Intel Xeon).", "r²SCAN+rVV10 single point, 2 runs (64 atoms, 20 k-points, spin-polarised): 14 to 15 s each on 16 vCPUs (Intel Xeon).", "r²SCAN+rVV10 relaxation, 4 runs (64 atoms): from 15 s (12 k-points, 8 steps) to 39 s (90 k-points, 2 steps) on 16 vCPUs (Intel Xeon), summing to 1.8 min.", "r²SCAN+rVV10 single point with band energies, 2 runs (64 atoms, 20 k-points): 19 s (bands at 71 k-points) and 23 s (bands at 44 k-points) on 16 vCPUs (Intel Xeon).", "Together these used 49 vCPU-minutes."]}}